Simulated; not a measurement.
{"formula": "Y3Pd2Zn9", "space_group": "Immm", "property": "optical response and colour of a metal", "method": {"name": "r²SCAN", "program": "dft", "known_error": "In our tests on 21 metals, its reflectance near 633 nm missed the measured one by 4 percentage points in the median, but by 19 to 28 in copper, TiN and AuAl₂, and in an earlier test by 38 in VN."}, "notes": ["The spectrum is that of independent particles, without local fields or spin–orbit coupling. The free electrons' damping isn't calculated, but taken as 0.1 eV. The transitions between bands are smeared by 0.1 eV, and their lifetimes, which would smooth peaks and dips, are left out.", "A reflectance is a flat surface's at normal incidence, and the colour is that of its mirror reflection in daylight. They and ε are means over polarisations. The film is free-standing and has that mean ε, and the sunlight is AM1.5G. The sphere is far smaller than the wavelength, and a value for a range is a mean over photon energy.", "The lowest plasmon is taken as the first energy at which ε₁ rises through zero with an ε₂ under 2, or under 5 if that zero is sharp. The strongest peak of energy loss can lie far higher. Over 8 eV ε₁ often grazes zero, so the plasmon can be many eV wide, and another zero could have counted. Its energy hasn't been tested against measurement."], "values": {"unscreened_plasma_energy_of_free_electrons_eV": 3.62, "least_unscreened_plasma_energy_over_polarisations_eV": 2.86, "polarisation_of_plasmon_and_onset": "along a", "lowest_plasmon_eV": 13.27, "interband_onset_eV": null, "reflectance_percent": {"450 nm": 56, "550 nm": 61, "633 nm": 70, "650 nm": 70}, "permittivity_at_633_nm": {"ε1": -13, "ε2": 16}, "interband_ε2": {"0.5 eV": 97, "0.75 eV": 62, "1 eV": 48, "1.25 eV": 37, "1.5 eV": 27, "2 eV": 15, "3 eV": 7.3, "5 eV": 7.3}, "plasmonic_quality_−ε1/ε2_at_633_nm": 0.8, "colour_CIELAB": {"L*": 83, "a*": 4, "b*": 7, "C*": 8}, "sunlight_absorbed_by_an_opaque_piece_percent": 33, "daylight_through_a_10_nm_film_percent": 32, "width_of_hyperbolic_range_eV": 0.0, "absorption_of_a_small_sphere_in_water_um2_per_um3": {"400 to 700 nm": 24, "700 to 1350 nm": 3.8}, "mean_interband_ε2_from_800_to_2500_nm": 51}, "structure": {"cell": {"a": 4.284, "b": 8.79, "c": 12.952}, "sites": [["Y", "2a", 0, 0, 0], ["Y", "4i", 0, 0, 0.3034], ["Pd", "4h", 0, 0.1945, 0.5], ["Zn", "2d", 0.5, 0, 0.5], ["Zn", "8l", 0, 0.2811, 0.1305], ["Zn", "8l", 0, 0.3582, 0.3331]], "relaxed_in": "r²SCAN", "starting_structure": "a calculated one from the Alexandria database"}, "ground_state": {"method": "r²SCAN", "program": "dft", "energy_above_hull_meV_per_atom": 12, "magnetic_order": "none"}, "notes_on_the_results": {"notes": ["The free electrons' plasma energy is 3.62 eV (4.5 along a, 3.3 along b and 2.9 along c). The plasmon is given for light polarised along a, where the crystal conducts best. That polarisation's ε₁ first rises through zero at 3.28 eV, but with an ε₂ of 5.5 that is too damped to count as a plasmon. The lowest zero that is sharp, or has little loss, is the plasmon at 13.27 eV.", "For light polarised along a, the ε₂ of the transitions between bands is already over 1 at 0.3 eV, the lowest energy that is looked at, so no onset is given. A clear window, in which it stays under 1 just above the plasmon, is looked for only where the plasmon lies under 5 eV.", "At 633 nm, depending on the polarisation, it reflects 73% along a, 69% along b and 68% along c, a contrast of 6 points by the unrounded values.", "Between 0.5 and 5 eV, a small sphere of it in water absorbs with its most prominent peak at 3.13 eV, where its cross-section for each volume is 48 μm² per μm³ and ε is −2.7 + 6.2i for the polarisation that absorbs most. By 5 eV that cross-section has risen further, to 68. The sphere's plasmon needs ε₁ near −3.5 and a small ε₂.", "From 3.28 eV to 4.55 eV, ε₁ is negative for one polarisation and positive for another, and that is the widest of several such stretches. But to count as hyperbolic it has to be larger in size than ε₂ in both, and no such range is 0.05 eV wide. Within that stretch it comes nearest at 3.76 eV, where ε is 2.1 + 7.5i along a, −3.1 + 6.4i along b and 0.54 + 8.9i along c."]}, "run_times": {"this_property": ["r²SCAN single point with independent-particle optics (14 atoms, 288 k-points, 144-point k-mesh for the optics, 188 bands, k·p interpolation between the k-points): 2.6 min on 4 vCPUs (AMD EPYC)."]}}